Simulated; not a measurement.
{"formula": "CaAs2S4", "space_group": "P1", "property": "band gap", "method": {"name": "HSE06, without phonons or spin–orbit coupling, but for the values that name the coupling", "program": "dft", "known_error": "In our tests on 150 semiconductors to which it gave 1 to 4 eV, HSE06 missed the measured gap by 0.3 eV on average, and was up to about 1 eV too narrow in ionic ones."}, "notes": ["HSE06's band edges were sought on its k-mesh, at points where the ground state's bands lie at or near their edges, and where its own levels pointed to a narrower gap. So a place that symmetry doesn't fix is usually taken from those bands, and is only rough.", "Coordinates of k are in the reciprocal axes of the conventional cell."], "structure": {"cell": {"a": 5.497, "b": 5.642, "c": 5.742, "alpha": 103.72, "beta": 107.04, "gamma": 91.25}, "sites": [["Ca", "1a", 0, 0, 0], ["As", "1a", 0.2275, 0.7159, 0.5678], ["As", "1a", 0.5769, 0.5596, 0.1315], ["S", "1a", 0.1615, 0.0894, 0.5517], ["S", "1a", 0.5259, 0.9359, 0.0791], ["S", "1a", 0.638, 0.6235, 0.5507], ["S", "1a", 0.9973, 0.5243, 0.1238]], "relaxed_in": "r²SCAN+rVV10", "starting_structure": "a calculated one from the Alexandria database"}, "values": {"band_gap_eV": 1.95, "gap_type": "indirect", "valence_top_at": "near k = (0.41, 0.5, −0.41)", "conduction_bottom_at": "near k = (0.42, 0.45, −0.2)", "least_direct_gap_eV": 1.99, "least_direct_gap_at": "near k = (0.41, 0.47, −0.2)", "band_gap_with_spin_orbit_eV": 1.93}, "ground_state": {"method": "r²SCAN+rVV10", "program": "dft", "energy_above_hull_meV_per_atom": 77, "band_gap_eV": 1.44, "magnetic_order": "none"}, "notes_on_the_results": {"notes": ["At their nearest, the two edges' k-points lie 0.24 Å⁻¹ apart.", "The gap with spin–orbit coupling is HSE06's, less the 0.02 eV that the coupling takes from the gap in r²SCAN on this structure."]}, "run_times": {"this_property": ["HSE06 single point with band energies (7 atoms, 100 k-points, bands at 11 k-points): 23 s on 16 vCPUs (AMD EPYC).", "r²SCAN single point, 2 runs (7 atoms): 7 s (60 k-points) and 20 s (245 k-points) on 4 vCPUs (AMD EPYC).", "r²SCAN single point with band energies (7 atoms, 60 k-points, bands at 204 k-points): 8 s on 16 vCPUs (AMD EPYC).", "r²SCAN single point with band energies, 3 runs (7 atoms, 60 k-points): from 12 s (bands at 30 k-points) to 14 s (bands at 59 k-points) on 4 vCPUs (AMD EPYC), summing to 39 s.", "r²SCAN+SOC single point with band energies (7 atoms, 60 k-points, with a search for the band edges over many further k-points): 23 s on 16 vCPUs (AMD EPYC).", "Together these used 19 vCPU-minutes.", "Of these, the runs added for a study of the band edges with spin–orbit coupling (methods run: r²SCAN, r²SCAN+SOC) used 13 vCPU-minutes.", "A calculation may also rest on runs that weren't added for it."]}}